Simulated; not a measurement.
{"formula": "PbTe3", "space_group": "I4/mmm", "property": "relaxed structure and formation energy", "method": {"name": "r²SCAN+rVV10", "program": "dft"}, "notes": ["A learned potential took the relaxation's first steps, and DFT finished it. No distortion of lower symmetry was looked for, except any that an order of spins or orbitals brings, so the crystal may be unstable against one.", "The values with spin–orbit coupling rest on a further run, with no atom moved. All the others leave it out. In our tests on four compounds of Pb, formation energies lay 0.12 eV per atom below measured enthalpies on average without the coupling, and 0.03 below with it.", "The hull is built from a list of measured and predicted phases of these elements, in the same method. Most of those were relaxed by a learned potential and then loosely by DFT, which in a few left the potential's cell as it was.", "Without spin–orbit coupling, which lowers free atoms of Tl, Pb, Bi and Po, the cohesive energy is too high.", "The states at the Fermi level are averaged over about 0.1 eV.", "A label such as Te1 counts that element's sites, in the structure's order.", "The formation energy is relative to fcc Pb and trigonal Te."], "structure": {"cell": {"a": 4.538, "c": 12.789}, "sites": [["Pb", "2a", 0, 0, 0], ["Te", "2b", 0, 0, 0.5], ["Te", "4e", 0, 0, 0.2491]], "relaxed_in": "r²SCAN+rVV10", "before_relaxation": {"source": "a calculated one from the Alexandria database", "space_group": "Immm", "cell": {"a": 4.482, "b": 4.727, "c": 12.782}, "sites": [["Pb", "2a", 0, 0, 0], ["Te", "2c", 0.5, 0.5, 0], ["Te", "4i", 0, 0, 0.2507]]}}, "values": {"formation_energy_eV_per_atom": -0.143, "energy_above_hull_meV_per_atom": 101, "cohesive_energy_eV_per_atom": 2.8, "band_gap_eV": 0.0, "states_at_fermi_level_per_eV_per_atom": 0.4, "unenhanced_sommerfeld_coefficient_mJ_per_K2_per_mol_of_atoms": 0.95, "density_g_per_cm3": 7.44, "volume_Å3_per_atom": 32.92, "magnetic_order": "none", "formation_energy_with_spin_orbit_eV_per_atom": -0.115, "band_gap_with_spin_orbit_eV": 0.0, "states_at_fermi_level_with_spin_orbit_per_eV_per_atom": 0.43, "dimensions_of_bonding": 3, "is_polar": false, "nearest_neighbours_Å": {"Pb–Te": 3.19}, "neighbours": {"Pb": "6 Te (2 at 3.19 and 4 at 3.21 Å) [PbTe₆ octahedron]", "Te1": "4 Pb at 3.21 Å and 2 Te at 3.21 Å", "Te2": "1 Pb at 3.19 Å and 5 Te at 3.21 Å"}, "lowest_mixture_of_other_formulas": [{"formula": "PbTe", "space_group": "Fm-3m", "share_of_atoms": 0.5, "formation_energy_eV_per_atom": -0.489, "structure_is_from": "the Materials Project"}, {"formula": "Te", "share_of_atoms": 0.5}], "energy_above_that_mixture_meV_per_atom": 101}, "notes_on_the_results": {"notes": ["The crystal's relaxation began in space group Immm with 4 atoms in the primitive cell, and ended within 0.03 Å of the higher symmetry of space group I4/mmm.", "Through its 6 Te, Pb shares edges with 4 Pb, and corners with 4 Pb (Pb–Te–Pb 180°).", "Another structure of this formula, one from Alexandria in space group P4/mmm, lies 38 meV per atom below the crystal. That structure has a formation energy of −0.182 eV per atom and 33.0 Å³ per atom, and is listed with 4 atoms in its primitive cell. On its own mesh of k-points, that structure's gap is zero in r²SCAN+rVV10.", "No moments survive from a start with parallel spins."], "on_the_method": {"known_error": "On compounds with a large volume per atom in our tests, it missed measured formation enthalpies by 0.06 eV per atom and volumes by 1.7% on average. Its competing phases and elements may have used any of our builds. Put on one zero, their energies agreed within 0.13 meV per atom in nine of ten, but about one magnetic run in fifty ended in another state."}}, "run_times": {"relaxation_and_ground_state": ["The learned potential PET-MAD, first guess at the structure, which DFT may not use (4 atoms): 11 s on 4 vCPUs (AMD EPYC).", "r²SCAN+rVV10 single point, 3 runs (4 atoms): from 6 s (243 k-points, light settings) to 11 s (75 k-points, spin-polarised) on 4 vCPUs (AMD EPYC), summing to 25 s.", "r²SCAN+rVV10 relaxation (4 atoms, 288 k-points, 8 steps): 24 s on 4 vCPUs (AMD EPYC).", "r²SCAN+rVV10 relaxation (4 atoms, 1,728 k-points, 5 steps): 20 s on 16 vCPUs (AMD EPYC).", "r²SCAN+rVV10 single point with band energies (4 atoms, 400 k-points, bands at 153 k-points): 13 s on 4 vCPUs (AMD EPYC).", "r²SCAN+rVV10 single point with density of states (4 atoms, 1,125 k-points): 21 s on 4 vCPUs (AMD EPYC).", "r²SCAN+rVV10+SOC single point with density of states (4 atoms, 1,125 k-points): 13 s on 16 vCPUs (AMD EPYC).", "Together these used 15 vCPU-minutes."]}}